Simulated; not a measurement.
{"formula": "Cr4Fe", "space_group": "C2/m", "property": "electric field gradients and quadrupole couplings", "method": {"name": "r²SCAN", "program": "dft", "known_error": "These runs use the DFT code's usual PAW data, as the ground state did."}, "notes": ["The gradients are for atoms at rest. Vzz is the tensor's principal value of largest size. A coupling is the size of eQVzz/h, for the isotope's tabulated quadrupole moment Q (Stone, IAEA, INDC(NDS)-0833, 2021). A site's number counts its element's sites in the structure's order.", "The gradients are those of the magnetic state, whose order, uneven filling of the orbitals or slight distortion can give a site a gradient or an asymmetry that the structure's symmetry forbids. Where it makes a site's atoms differ, the largest is given. An NQR line leaves out the hyperfine field of that order, which would split it.", "The remaining notes are on the crystal's structure and ground state.", "r²SCAN puts the magnetic metals Cr, Fe and Co too low in energy beside many of their compounds, so one that has been made can seem unstable, most of all where that element is among its competing phases.", "r²SCAN can give a metal moments that are too large, or that the real one lacks, and can choose the wrong order."], "caution": "Some of these results are doubtful; see the notes after them.", "values": {"sites": {"Cr1": {"Vzz_1e21_V_per_m2": 0.27, "asymmetry": 0.39, "Vzz_axis": "at 85° to its shortest bond (to Fe)", "isotope": "53Cr", "quadrupole_coupling_size_MHz": 0.99, "highest_NQR_line_MHz": 0.508}, "Cr2": {"Vzz_1e21_V_per_m2": 0.68, "asymmetry": 0.26, "Vzz_axis": "at 47° to its shortest bond (to Cr)", "isotope": "53Cr", "quadrupole_coupling_size_MHz": 2.46, "highest_NQR_line_MHz": 1.24}, "Fe": {"Vzz_1e21_V_per_m2": 0.16, "asymmetry": 0.66}}}, "structure": {"cell": {"a": 12.041, "b": 4.139, "c": 2.52, "beta": 98}, "sites": [["Cr", "4i", 0.1982, 0, 0.7962], ["Cr", "4i", 0.4016, 0, 0.5877], ["Fe", "2a", 0, 0, 0]], "relaxed_in": "r²SCAN", "starting_structure": "a calculated one from the Alexandria database"}, "ground_state": {"method": "r²SCAN", "program": "dft", "energy_above_hull_meV_per_atom": 157, "magnetic_order": "antiferromagnetic"}, "notes_on_the_results": {"notes": ["By Löwdin's projections in the DFT code, Cr1's d orbitals hold 5.09 electrons, and dxy + dx²−y² − (dxz + dyz)/2 − dz² is 0.00, with z along the axis of Vzz; Cr2's d orbitals hold 5.11 electrons, and dxy + dx²−y² − (dxz + dyz)/2 − dz² is +0.01, with z along the axis of Vzz. These counts move charge from anions to cations, so they compare only between sites with like neighbours, and to about 0.03 electron. A positive imbalance makes Vzz more positive, but uneven p orbitals, which aren't counted, often outweigh it.", "At Fe, a coarser mesh of k-points may change the gradient by up to a quarter, or by 0.04 × 10²¹ V/m² where it is small."]}, "run_times": {"this_property": ["r²SCAN single point with electric field gradients (10 atoms, 3,360 k-points, spin-polarised): 4.1 min on 16 vCPUs (Intel Xeon).", "r²SCAN single point with electric field gradients on a coarser k-mesh as a check (10 atoms, 1,625 k-points, spin-polarised): 1.8 min on 16 vCPUs (Intel Xeon).", "r²SCAN single point (10 atoms, 324 k-points, spin-polarised): 23 s on 16 vCPUs (AMD EPYC).", "Together these used 1.7 vCPU-hours."]}}